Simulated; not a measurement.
{"formula": "CuAuSb4", "space_group": "P2_1/c", "property": "orbital make-up of the electronic states", "method": {"name": "r²SCAN, with Löwdin's projections of the states", "program": "our DFT code", "known_error": "In our tests on 61 crystals, our DFT code and VASP agreed within 0.05 eV on a centre and 1 point on a share nine times in ten, but another choice of orbitals often changes a share by 10 to 60% of itself, and typically moves a centre by 0.1 eV, or by 0.3 for an early metal's d and 0.7 for a metal's p."}, "notes": ["Our DFT code projects the states on free atoms' orbitals, made orthogonal by Löwdin's method, and our own script averages over energy, so counts and shares are approximate.", "A shell's centre is the mean energy of the middle 80% of its filled states, over all its element's atoms, and its marks are the means around their 10% and 90% points. Its count includes its share of the bonds, so a formally empty shell has one too.", "Energies are from the Fermi level, and states are counted down to −12 eV, or −17 for Sb 5s and Sb 5p. A shell may have gaps between its marks, so its centre is a mean and needn't be a level. Weight in a distant band can pull a mark far out, and the centre too.", "Densities of states are of both spins, and are converged to about 5%, except beside narrow peaks and in dips. Those at the Fermi level are averaged over about 0.1 eV, so beside a steep edge they take in its tail.", "The rest of the states lies in shells that aren't named, such as most elements' outer s, or in no orbital, as between the atoms. Most metals' empty p shells aren't projected on, so their neighbours' counts and shares take in part of that weight.", "These states are calculated without spin–orbit coupling, which would split Au 5d and Sb 5p."], "values": {"filled_shells": {"Cu 3d": {"electrons_per_atom": 9.7, "centre_eV": -3.67, "lower_mark_eV": -4.4, "upper_mark_eV": -2.8}, "Au 5d": {"electrons_per_atom": 9.5, "centre_eV": -5.44, "lower_mark_eV": -6.5, "upper_mark_eV": -4.1}, "Sb 5s": {"electrons_per_atom": 1.8, "centre_eV": -9.25, "lower_mark_eV": -11.5, "upper_mark_eV": -3.5}, "Sb 5p": {"electrons_per_atom": 3.3, "centre_eV": -3.2, "lower_mark_eV": -7.1, "upper_mark_eV": -0.7}}, "states_at_the_fermi_level_per_eV_per_atom": 0.39, "mean_states_per_eV_per_atom_in_ranges_from_the_fermi_level": {"−1.5 to 0 eV": 0.48, "−0.3 to 0 eV": 0.45, "0 to 0.3 eV": 0.38, "0 to 1.5 eV": 0.44}, "shares_at_the_fermi_level_percent": {"Sb 5p": 73, "Sb 5s": 9, "Cu 3d": 7, "Au 5d": 5, "the rest": 6}, "states_at_the_fermi_level_per_eV_per_atom_of_its_element": {"Cu 3d": 0.16, "Au 5d": 0.11, "Sb 5s": 0.055, "Sb 5p": 0.42}}, "structure": {"cell": {"a": 6.598, "b": 6.581, "c": 6.584, "beta": 89.87}, "sites": [["Cu", "2a", 0, 0, 0], ["Au", "2d", 0.5, 0, 0.5], ["Sb", "4e", 0.1166, 0.132, 0.6312], ["Sb", "4e", 0.3636, 0.6194, 0.6207]], "relaxed_in": "r²SCAN", "starting_structure": "a calculated one from the Alexandria database"}, "ground_state": {"method": "r²SCAN", "program": "our DFT code", "energy_above_hull_meV_per_atom": 45, "magnetic_order": "none"}, "notes_on_the_results": {"notes": ["Within 1.5 eV of the Fermi level the density of states, per eV and atom and averaged over about 0.1 eV, is highest (0.72) at −1.20 eV. Within 1.5 eV of the Fermi level it is lowest (0.32) at −0.65 eV."]}, "run_times": {"this_property": ["Our DFT code, r²SCAN single point with density of states (12 atoms, 6×6×6 k-mesh, 10×10×10 k-mesh for the density of states): 58 s on 16 vCPUs (AMD EPYC)."]}}